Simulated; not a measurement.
{"formula": "SrCu2O4", "space_group": "I4_1/a", "property": "Seebeck coefficient against doping and temperature", "of": {"carriers": "holes"}, "method": {"name": "Boltzmann equation at a constant relaxation time, on HSE06's bands with spin–orbit coupling", "program": "The DFT code and BoltzTraP2 26.3.1", "known_error": "In our only tests with gaps over 1 eV in r²SCAN, on three oxides and TiCoSb, whose gaps reach 2.2 eV, it fell short of all 14 measured coefficients, typically by a third. Our tests had bands that were fitted to HSE06's levels at fewer k-points."}, "notes": ["Each mass is that of one parabolic band with as many holes and the same conductivity or Seebeck coefficient.", "The values without an axis are for grains of all orientations side by side.", "While one sign of carrier conducts, the coefficient depends on how the relaxation time changes with energy, and not on its length. The second set of values has scattering in proportion to the density of states, which in doped crystals missed measurements by more, nearly always falling short, and sometimes had the wrong sign.", "Doping only moves the Fermi level in the static crystal's bands, which is crude at 10²¹ per cm³. Phonon drag and polarons are left out, and whether the crystal can be so doped or so heated isn't calculated.", "The remaining notes are on the crystal's structure and ground state.", "In our tests on oxides and fluorides of Cu or Ag that is beyond divalent, the gap in r²SCAN was typically 45 to 65% narrower than HSE06's, which may itself be too wide."], "caution": "Some of these results are doubtful; see the notes after them.", "values": {"net_doping_per_cm3": [1e+18, 1e+19, 1e+20, 1e+21], "seebeck_coefficient_microvolt_per_K": {"300 K": [857, 658, 460, 262], "600 K": [892, 693, 495, 295], "900 K": [908, 710, 511, 311]}, "seebeck_coefficient_with_scattering_by_density_of_states_microvolt_per_K": {"300 K": [861, 662, 465, 275], "600 K": [916, 717, 519, 320], "900 K": [924, 726, 527, 327]}, "seebeck_coefficient_by_axis_microvolt_per_K": {"a": {"300 K": [843, 644, 446, 246], "600 K": [879, 680, 482, 282], "900 K": [908, 710, 511, 313]}, "c": {"300 K": [868, 669, 471, 274], "600 K": [900, 702, 503, 303], "900 K": [908, 709, 511, 310]}}, "conductivity_over_relaxation_time_1e18_per_ohm_m_s": {"300 K": [0.0038, 0.038, 0.38, 3.7], "600 K": [0.0032, 0.032, 0.32, 3.1], "900 K": [0.0027, 0.027, 0.27, 2.7]}, "conductivity_over_relaxation_time_by_axis_1e18_per_ohm_m_s": {"a": {"300 K": [0.0025, 0.025, 0.25, 2.4], "600 K": [0.0019, 0.019, 0.19, 1.8], "900 K": [0.0016, 0.016, 0.16, 1.5]}, "c": {"300 K": [0.0063, 0.063, 0.63, 6.2], "600 K": [0.0058, 0.058, 0.58, 5.7], "900 K": [0.0051, 0.051, 0.51, 5.0]}}, "fermi_level_below_the_valence_band_top_eV": {"300 K": [-0.2, -0.14, -0.08, -0.02], "600 K": [-0.44, -0.33, -0.21, -0.08], "900 K": [-0.7, -0.52, -0.34, -0.16]}, "conductivity_mass_in_electron_masses": {"300 K": [7.5, 7.5, 7.5, 7.6], "600 K": [8.9, 8.9, 8.9, 9.0], "900 K": [10, 10, 10, 10]}, "seebeck_mass_in_electron_masses": {"300 K": [17, 17, 17, 16], "600 K": [11, 11, 11, 11], "900 K": [8.2, 8.2, 8.2, 8.0]}, "highest_power_factor_over_relaxation_time_1e10_W_per_m_K2_s": {"300 K": 25, "600 K": 27, "900 K": 26}, "doping_at_that_power_factor_per_cm3": {"300 K": 1e+21, "600 K": 1e+21, "900 K": 1e+21}, "seebeck_coefficient_at_that_power_factor_microvolt_per_K": {"300 K": 262, "600 K": 295, "900 K": 311}, "gap_of_these_bands_eV": 2.3}, "structure": {"origin_choice": 2, "cell": {"a": 5.954, "c": 9.464}, "sites": [["Sr", "4a", 0, 0.25, 0.125], ["Cu", "8d", 0, 0, 0.5], ["O", "16f", 0.1426, 0.0103, 0.3283]], "relaxed_in": "r²SCAN", "starting_structure": "a calculated one, made by putting other elements into a structure from the Materials Project or the Crystallography Open Database and relaxing it with the learned potential PET-OMat"}, "ground_state": {"method": "r²SCAN", "program": "dft", "energy_above_hull_meV_per_atom": 0, "magnetic_order": "none"}, "notes_on_the_results": {"notes": ["The holes are so heavy that they may hop rather than move in bands, which the calculation assumes.", "HSE06's levels were calculated at every k-point. A rough fit to them, from r²SCAN's bands, served only to choose the first of those k-points.", "The bands have a gap of 2.30 eV, against a gap of 1.03 eV in r²SCAN with spin–orbit coupling.", "Within 0.3 eV of their top, the valence bands have maxima at a point near k = (0, 0, 0.17) (one valley), at a point near k = (0.35, 0.01, 0) (one valley, 0.03 eV lower), at a point near k = (0, 0, 0.67) (2 valleys, 0.16 eV lower) and at a point near k = (0.68, 0.25, 0) (4 valleys, 0.23 eV lower). Here k is in the reciprocal axes of the conventional cell. Valleys with a barrier of under 15 meV between them count as one. Where two bands cross, the interpolation can make the crossing look like a valley.", "The sums count the calculated bands' states within 1.2 eV of the band edges, with BoltzTraP2's limit on the Fermi function's argument (fd._FD_XMAX) set to 60. For the second set, our script finds the mean squared velocity at each energy in bins of 0.005 meV, on up to eight randomly shifted k-meshes.", "BoltzTraP2 interpolated the bands from 144 k-points that symmetry leaves distinct, and misses further points near the edges by about 2 meV. As a check, the sums were repeated with those further points in the interpolation, with other random shifts. That changes the given tables of Seebeck coefficients and conductivities by 1% or less, with a coefficient's size taken as at least 86 μV/K and at most 500.", "The highest power factor is sought among the dopings of 10¹⁷ to 10²¹ per cm³ that give the coefficient the carriers' own sign, and leave the Fermi level within 0.5 eV of the gap. At 300, 600 and 900 K it is still rising at one of those limits."]}, "run_times": {"this_property": ["r²SCAN+SOC single point with band energies, 5 runs (14 atoms, 4×4×4 k-mesh): from 10 s (bands at 6 k-points) to 40 s (bands at 83 k-points) on 16 vCPUs (AMD EPYC), summing to 1.9 min.", "Gaussian-process model of a hybrid's correction to the bands, 5 runs: 2 to 3 s each on 4 vCPUs, summing to 11 s.", "HSE06+SOC single point with band energies, 9 runs (14 atoms, 3×3×3 k-mesh, light settings): from 80 s (bands at 3 k-points) to 11 min (bands at 67 k-points) on 16 vCPUs, summing to 40 min.", "BoltzTraP2, band interpolation and Boltzmann transport, 2 runs (14 atoms, 14 bands): 22 s (168 irreducible k-points) and 25 s (144 irreducible k-points) on 4 vCPUs (AMD EPYC).", "BoltzTraP2, band interpolation and search for valleys (14 atoms, 14 bands, 144 irreducible k-points): 5 s on 4 vCPUs (AMD EPYC).", "Together these used 11 vCPU-hours."]}}